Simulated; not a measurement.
{"formula": "SiSeS", "space_group": "P2_1/c", "property": "point defect", "of": {"defect": "N on Se's site"}, "method": {"name": "r²SCAN+rVV10 supercell at one k-point, searched from several starting structures in PBEsol, corrected for its size, and set against HSE06's band edges", "program": "VASP 6.6.1, with our DFT code for the band edges and the permittivity, and pydefect 0.10.1 for the correction", "known_error": "Twenty-four acceptors' levels were 0.26 eV from measured ones on average, and mostly too deep, and localised holes were up to 0.8 eV too deep; formation energies were 0.5 eV off for Schottky and Frenkel pairs, nearly all in halides, and a like calculation of neutral oxygen vacancies was 0.8 eV off."}, "notes": ["Charges from +1 to −1 were calculated, in a supercell of 48 atoms whose images lie 10.8 Å apart. There, at one mean-value k-point, away from Γ, VASP relaxed seven defect structures with PBEsol, and then, with r²SCAN+rVV10, the best at each charge that the defect held. A relaxation stops, often at its first step in the second functional, once it is predicted to gain under 4 meV more in the first or 8 meV in the second, and that gain is counted. One that runs out of steps may have up to 50 meV left. The size correction (after Kumagai and Oba) uses a static permittivity of 4.3 to 7.4 by axis.", "The remaining notes are on the crystal's structure and ground state.", "The gap in r²SCAN+rVV10 is typically 20 to 30% too narrow, by our tests."], "caution": "Some of these results are doubtful; see the notes after them.", "structure": {"cell": {"a": 6.657, "b": 7.685, "c": 6.173, "beta": 108.12}, "sites": [["Si", "4e", 0.1267, 0.1316, 0.1242], ["Se", "4e", 0.2684, 0.129, 0.5122], ["S", "4e", 0.2099, 0.6148, 0.5143]], "relaxed_in": "r²SCAN+rVV10", "starting_structure": "a calculated one, made by putting other elements into a structure from the Materials Project or the Crystallography Open Database and relaxing it with the learned potential PET-OMat"}, "values": {"host_band_gap_eV": 3.69, "stable_charges": [0, -1], "further_charges_may_be_stable": true, "transition_levels": [{"charges": "0/-1", "above_valence_band_eV": 1.09, "below_conduction_band_eV": 2.6, "kind": "hole localised at the defect"}], "formation_energy_with_fermi_level_at_valence_band_top_eV": {"0": 2.39, "-1": 3.49}, "formation_energy_with_fermi_level_in_mid_gap_eV": 1.64, "growth_for_these_energies": {"favours_the_defect": "most", "chemical_potentials_from_elements_at_0_K_eV": {"N": -1.22, "Se": 0.0}, "in_equilibrium_with": ["the phases into which the crystal would decompose, in its place", "elemental Se", "solid SiS₂ from the Materials Project", "solid Si₃N₄ from the Materials Project"]}, "unpaired_electrons": {"0": 1, "-1": 0}, "capture_of_a_carrier": {"charge_before": 0, "captures": "electron", "zero_phonon_line_eV": 2.6, "relaxation_energy_eV": 0.51, "mean_phonon_energy_meV": 64, "huang_rhys_factor": 8.0, "classical_barrier_to_nonradiative_capture_eV": 2.13, "emission_peak_if_radiative_eV": 2.09, "emission_width_at_300_K_eV": 0.46}}, "ground_state": {"method": "r²SCAN+rVV10", "program": "our DFT code", "energy_above_hull_meV_per_atom": 5, "magnetic_order": "none"}, "notes_on_the_results": {"notes": ["Aligned by the mean electrostatic potential, HSE06's valence-band top lies 0.37 eV below r²SCAN+rVV10's, and its conduction-band bottom 0.25 eV above r²SCAN+rVV10's, whose gap is 3.07 eV with the supercell's settings. Unless it is said below, a deep level stays put while those edges move, so its depth changes by that edge's shift.", "At the level (0/−1) the hole is localised on a single N (one with 2 Si neighbours). Its energy is taken from the orbital that it empties, in the distorted cell with that orbital filled, since r²SCAN would spread it out, and moves with the valence-band top from r²SCAN to HSE06. It isn't known whether the defect can turn positive, since no starting structure put a second hole into the first one's distortion.", "At a charge of −1, it has 2 Si at 1.64 Å, where Se had 2 Si at 2.28 Å, and lies 0.7 Å off the site. At a charge of 0 the defect has the localised hole. 64% of its orbital is on one N, with 14% on one S nearby. The N's 2 bonds to Si, of 1.64 Å, lengthen by 0.06 Å.", "These energies put the crystal 5 meV per atom above its competing phases of other formulas, which is within the functional's error, so it is taken as level with them, which narrows the chemical potentials' range or fixes them.", "At a charge of 0 the defect can capture an electron from the conduction-band bottom, which frees 2.60 eV. The atoms then move, by 2.2 amu^½ Å in mass-weighted distance, and give 0.51 eV to phonons, so the emission peaks at 2.09 eV. Of that relaxation, 0.08 eV is the correction for the cell's size, mostly for the ions' polarisation beyond it. The motion and its forces are only those within the cell. By the forces that set off that motion, the phonons' mean energy is 64 meV, and so the Huang–Rhys factor is 8.0. That makes the band 0.43 eV wide at half its height in the cold, and 0.46 eV at 300 K. The two states' parabolas cross 2.1 eV up, which is the classical barrier to capture without light. Any error in HSE06's gap passes into these energies. Stiff modes rule the phonons' mean energy, so the Huang–Rhys factor is a lower bound. The electron is taken from its band's edge, though by this method it first traps itself in this crystal, by perhaps 0.19 eV, which would lower the zero-phonon line by as much. In our tests in GaN, this method's emission peaks were 0.15 to 0.9 eV too low.", "By this method a hole also traps itself in the perfect crystal, by 0.28 eV, so no more than the rest of its depth binds it to the defect.", "N₂ is taken as no richer than at 1000 K and 1 bar, and all else is at 0 K. With the Fermi level less than 0.21 eV below the conduction-band bottom its energy is below zero, so it would form until it had pushed the Fermi level back.", "Only the nearest neighbours are listed, so longer bonds may be left out. HSE06 often makes so wide a gap too narrow, by a few tenths of an eV or, in the widest, by over 2 eV, so levels may lie further from one edge or both than is given, and one just inside the true gap may be missed. The edges' error also passes into the formation energies of charged states, and of those with a shallow or localised carrier."]}, "run_times": {"this_property": ["Our DFT code, r²SCAN single point, 2 runs (12 atoms): 4 s (36 k-points) and 11 s (144 k-points) on 4 vCPUs (AMD EPYC).", "Our DFT code, r²SCAN single point with band energies (12 atoms, 36 k-points, bands at 99 k-points): 10 s on 16 vCPUs (Intel Xeon).", "Our DFT code, r²SCAN single point with band energies, 3 runs (12 atoms): from 9 s (36 k-points, bands at 15 k-points) to 19 s (72 k-points, bands at 4 k-points) on 4 vCPUs, summing to 43 s.", "Our DFT code, HSE06 single point with band energies (12 atoms, 20 k-points, bands at 3 k-points): 81 s on 16 vCPUs (AMD EPYC).", "Our DFT code, r²SCAN DFPT Γ-point phonons, permittivity and Born charges with their ground state (12 atoms, 36 k-points, further k-points of its own for the field's response): 29 s on 16 vCPUs (AMD EPYC).", "pydefect, finite-size charge corrections, 15 runs: 2 to 5 s each on 4 vCPUs, summing to 51 s.", "Its runs, timed or not, include those on the perfect crystal, and any on an element, but not those behind its hull of competing phases."]}}